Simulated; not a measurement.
{"formula": "HfZrCSb", "space_group": "P6_3mc", "property": "optical response and colour of a metal", "method": {"name": "r²SCAN", "program": "dft", "known_error": "In our tests on 21 metals, its reflectance near 633 nm missed the measured one by 4 percentage points in the median, but by 19 to 28 in copper, TiN and AuAl₂, and in an earlier test by 38 in VN."}, "notes": ["The spectrum is that of independent particles, without local fields or spin–orbit coupling. The free electrons' damping isn't calculated, but taken as 0.1 eV. The transitions between bands are smeared by 0.1 eV, and their lifetimes, which would smooth peaks and dips, are left out.", "A reflectance is a flat surface's at normal incidence, and the colour is that of its mirror reflection in daylight. They and ε are means over polarisations. The film is free-standing and has that mean ε, and the sunlight is AM1.5G. The sphere is far smaller than the wavelength, and a value for a range is a mean over photon energy.", "The lowest plasmon is taken as the first energy at which ε₁ rises through zero with an ε₂ under 2, or under 5 if that zero is sharp. The strongest peak of energy loss can lie far higher. Over 8 eV ε₁ often grazes zero, so the plasmon can be many eV wide, and another zero could have counted. Its energy hasn't been tested against measurement."], "structure": {"cell": {"a": 3.438, "c": 13.824}, "sites": [["Hf", "2b", "1/3", "2/3", 0], ["Zr", "2b", "1/3", "2/3", 0.3253], ["C", "2a", 0, 0, 0.4161], ["Sb", "2b", "1/3", "2/3", 0.6614]], "relaxed_in": "r²SCAN", "starting_structure": "a calculated one from the Open Quantum Materials Database"}, "values": {"unscreened_plasma_energy_of_free_electrons_eV": 4.99, "least_unscreened_plasma_energy_over_polarisations_eV": 4.08, "polarisation_of_plasmon_and_onset": "across c", "lowest_plasmon_eV": 18.6, "interband_onset_eV": null, "reflectance_percent": {"450 nm": 44, "550 nm": 51, "633 nm": 59, "650 nm": 59}, "permittivity_at_633_nm": {"ε1": -5.7, "ε2": 19}, "interband_ε2": {"0.5 eV": 34, "0.75 eV": 35, "1 eV": 27, "1.25 eV": 23, "1.5 eV": 24, "2 eV": 18, "3 eV": 12, "5 eV": 12}, "plasmonic_quality_−ε1/ε2_at_633_nm": 0.29, "colour_CIELAB": {"L*": 77, "a*": 5, "b*": 7, "C*": 9}, "sunlight_absorbed_by_an_opaque_piece_percent": 43, "daylight_through_a_10_nm_film_percent": 33, "width_of_hyperbolic_range_eV": 0.0, "absorption_of_a_small_sphere_in_water_um2_per_um3": {"400 to 700 nm": 17, "700 to 1350 nm": 5.5}, "mean_interband_ε2_from_800_to_2500_nm": 28}, "ground_state": {"method": "r²SCAN", "program": "dft", "energy_above_hull_meV_per_atom": 81, "magnetic_order": "none"}, "notes_on_the_results": {"notes": ["The free electrons' plasma energy is 4.99 eV (5.4 across c and 4.1 along c). The plasmon is given for light polarised across c, where the crystal conducts best. That polarisation's ε₁ first rises through zero at 2.73 eV, but with an ε₂ of 11 that is too damped to count as a plasmon. The lowest zero that is sharp, or has little loss, is the plasmon at 18.60 eV.", "Up to 8 eV, the mean ε₂ of the transitions between bands has a local peak of 14 at 2.8 eV. For light polarised across c, the ε₂ of the transitions between bands is already over 1 at 0.3 eV, the lowest energy that is looked at, so no onset is given. A clear window, in which it stays under 1 just above the plasmon, is looked for only where the plasmon lies under 5 eV.", "At 633 nm, by axis, ε is −9.1 + 21i across c and 1.2 + 16i along c. Depending on the polarisation, it reflects 64% across c and 49% along c, a contrast of 15 points.", "The absorption of a small sphere of it in water has no strong, clear peak between 0.5 and 5 eV, but rises to 41 μm² per μm³ by 5 eV. The sphere's plasmon needs ε₁ near −3.5 and a small ε₂.", "From 1.08 eV to 2.72 eV, ε₁ is negative for one polarisation and positive for another, and that is the widest of several such stretches. But to count as hyperbolic it has to be larger in size than ε₂ in both, and no such range is 0.05 eV wide. Within that stretch it comes nearest at 2.25 eV, where ε is −6.3 + 12i across c and 5.2 + 10i along c."]}, "run_times": {"this_property": ["r²SCAN single point with independent-particle optics (8 atoms, 676 k-points, 121 bands, k·p interpolation between the k-points): 90 s on 4 vCPUs (Intel Xeon)."]}}